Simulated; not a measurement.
{"formula": "BaZnGe", "space_group": "P6_3/mmc", "property": "band gap", "method": {"name": "HSE06, without phonons or spin–orbit coupling", "program": "dft", "known_error": "In our tests HSE06 closed several narrow gaps, of up to 0.3 eV, and an optical one of 0.75 eV. A zero can also be false where the real crystal has a lower symmetry."}, "structure": {"cell": {"a": 4.423, "c": 9.784}, "sites": [["Ba", "2a", 0, 0, 0], ["Zn", "2c", "1/3", "2/3", 0.25], ["Ge", "2d", "1/3", "2/3", 0.75]], "relaxed_in": "r²SCAN", "starting_structure": "a measured one from the Crystallography Open Database"}, "values": {"band_gap_eV": 0.0}, "ground_state": {"method": "r²SCAN", "program": "dft", "energy_above_hull_meV_per_atom": 0, "band_gap_eV": 0.0, "magnetic_order": "none"}, "run_times": {"this_property": ["HSE06 single point with band energies (6 atoms, 108 k-points, bands at 1 k-point): 51 s on 16 vCPUs (AMD EPYC)."]}}